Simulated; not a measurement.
{"formula": "SiC", "crystal": "4H-SiC", "space_group": "P6_3mc", "property": "how much a point defect lowers the lattice thermal conductivity", "of": {"defect": "Fe on Si's site", "site": "2b (0.3333, 0.6667, 0.25)", "charge": 1, "unpaired_electrons": 1, "guest's_distance_from_that_site_in_r²SCAN_Å": 0.01, "masses_amu": {"Fe": 55.8, "Si": 28.1}, "1e20_per_cm3_as_percent_of_the_atoms": 0.1}, "series": ["Defects on Si's site in 4H-SiC, at a charge of +1, as scatterers of heat", "Fe on Si's site in 4H-SiC, at each charge, as a scatterer of heat", "Fe on Si's site in different crystals, at a charge of +1, as a scatterer of heat"], "method": {"programs": "VASP 6.6.1 for the forces, phono3py 4.13 for three-phonon scattering and the Boltzmann equation, FourPhonon 1.3 for four-phonon scattering, and our own scripts for the sum over the three lowest branches, isotope scattering (by Tamura's formula), relaxations, force constants and T-matrix", "steps": ["The defect's spin and starting structure were taken from a separate search of ours in VASP, among several structures. By that search's energies in r²SCAN, set against HSE06's band edges, this is its stable charge for Fermi levels from 0.34 to 0.91 eV above the valence-band top, in a gap of 3.14 eV.", "It was relaxed in r²SCAN in supercells of 72 and 256 sites, and from r²SCAN's structure in HSE06 and in PBEsol in 72, each at that method's own lattice constants, in a uniform background charge, with its spin held. Since one k-point can distort a defect in the small supercell, r²SCAN relaxed it there with 3 symmetric ones, and the force that one alone then leaves was taken out of the other two methods' relaxations. Its distances and stretching constants are given for the large supercell in r²SCAN, and for the small one in the other two.", "In each of those, force constants were calculated for the guest and its first neighbours, and for any far-moved or spin-bearing atoms and their neighbours, by moves of ±0.02 Å, with symmetry used for equivalent atoms. In r²SCAN's small supercell that was done for the nearest 17 atoms, out to about the second neighbours, and every method takes the outer ones' part from there. HSE06 and PBEsol take the change from the small supercell to the large one from r²SCAN. Further out, to about 8 Å, the change in the force constants comes from the defect's strain and the pure crystal's third-order constants.", "Each phonon's rate of scattering is the T-matrix's, which holds to all orders for one defect in an endless crystal (after Mingo and others, 2010). It's averaged over the defect's orientations, multiplied by the concentration, and added to the phonon's other rates. A rate that is given for a frequency is a weighted mean over the phonons within about 12% of it, each scaled to it as the fourth power (or within about 20% and as the square, for the pure crystal's). So near a sharp resonance it can be far from the rate at that very frequency. Mass and bonds interfere, so their separate parts don't add up to the whole. A resonance here is a frequency at which one scattering channel's phase shift rises through an odd multiple of π/2, where that channel scatters as strongly as it can. It may be sharp or very broad, and is counted only if the shift goes on by at least 0.1π before it falls back. The shifts are found with the crystal's spectrum smoothed over about 0.2% of its highest frequency, so a resonance that needs a sharper feature of that spectrum, such as a flat band's edge, isn't counted. In 200 tests on coarser grids of frequencies and wavevectors, 96% gave the same result within 3%. In the others the lowest resonance moved by up to 60%, or was found on only one grid.", "The pure crystal was relaxed in each method, at 0 K and with no thermal expansion. HSE06's was relaxed in r²SCAN with the hybrid's change in the forces and stress added, as found in a supercell of 72 atoms.", "Its harmonic force constants come from moving each atom by ±0.02 Å, in r²SCAN in a supercell of 256 atoms. HSE06's and PBEsol's are those, plus the method's own difference from r²SCAN in 72 atoms. Each supercell has one k-point, away from Γ, and a cutoff of 420 eV. The dipoles' long-range part has VASP's Born charges in PBEsol, and the electronic permittivity in r²SCAN from our DFT code. It's multiplied by 1.02 in HSE06 and 0.92 in PBEsol, as fitted to their distant force constants.", "Its third- and fourth-order constants were fitted to the forces in small, randomly shaken supercells, in r²SCAN and in PBEsol. HSE06 has no fit of its own. It takes r²SCAN's, with the third order multiplied by 1.03, the ratio of the two methods' cubic forces in one shaken supercell.", "The conductivity is the lattice's alone, with three-phonon, four-phonon and natural isotope scattering, and is a mean over directions unless one is named. Relaxation times were summed over a mesh of 3,703 wavevectors, except in the three lowest branches, which our own script summed over 6,000 distinct ones that crowd towards Γ. There the three- and four-phonon rates are interpolated, with the three-phonon ones near Γ calculated on meshes two and four times as fine. For longer waves than were calculated, both are taken to fall as the square of the frequency. What the full solution of the Boltzmann equation adds to the relaxation times' result was taken from a mesh of 1,125 wavevectors, and the tunnelling between branches was added."], "known_error": "This method missed our pass mark against measurements at 300 K. For 11 impurities that give few free carriers, r²SCAN's added thermal resistivity is typically off by a factor of 1.6, either way, where the mark was 1.5. The worst three are off by 2.5 to 3, and the conductivity itself typically by 22%. Of 21 pairs of their samples that differ clearly, 15 are in the right order. A twelfth impurity gave no result. It's much worse for dopants that give free carriers. For five in Si, 3C-SiC and GaN, the measured added resistivity is typically four times r²SCAN's, and can be far more, probably because the carriers' own scattering is left out. So these values aren't those of a crystal with that many free carriers. The change in the force constants is cut off beyond the nearest atoms, in every method alike. Against r²SCAN's own forces for a frozen sound wave, on ten dopants, that put the bonds' part of the scattering off by about 10% in the middle of the acoustic band, and by a typical factor of 1.5 (2.7 at worst) at the lowest frequencies tested, either way. Against published calculations of 12 defects, r²SCAN's added resistivity is within 40% for nine. For three shallow dopants it's about two to four times smaller than theirs, which we haven't explained."}, "results": {"r²SCAN": {"mean_conductivity_at_300_K_without_free_carriers_W_per_m_K": {"pure": 412, "1e17 per cm³": 411, "1e18 per cm³": 404, "1e19 per cm³": 355, "1e20 per cm³": 220, "1e21 per cm³": 97.8}, "defects_per_cm3_that_lower_it_by": {"a tenth": 6.4e+18, "half": 1.2e+20}, "with_1e20_defects_per_cm3": {"fall_at_300_K_percent": 47, "added_thermal_resistivity_at_300_K_m_K_per_kW": 2.1, "conductivity_at_300_K_with_part_of_the_scattering_W_per_m_K": {"the change of mass alone": 268, "the change of the bonds alone": 308}, "other_conductivities_W_per_m_K": {"across c, at 300 K": {"pure": 438, "with_defects": 225}, "along c, at 300 K": {"pure": 361, "with_defects": 210}, "at 200 K": {"pure": 898, "with_defects": 400}, "at 400 K": {"pure": 260, "with_defects": 155}, "at 600 K": {"pure": 150, "with_defects": 102}, "with boundaries that limit free paths to 20 nm, at 300 K": {"pure": 32.1, "with_defects": 25.1}, "with boundaries that limit free paths to 100 nm, at 300 K": {"pure": 93.8, "with_defects": 54.3}, "with boundaries that limit free paths to 1000 nm, at 300 K": {"pure": 233, "with_defects": 107}}, "below_which_half_of_the_heat_is_carried_by_relaxation_times_at_300_K": {"frequency_THz": {"pure": 5.1}, "free_path_nm": {"pure": 700}}, "mean_scattering_rates_of_phonons_at_300_K_per_ns": {"2 THz": {"by_the_defects": 0.15, "by_their_mass_alone": 0.076, "by_their_bonds_alone": 0.067, "in_the_pure_crystal": 1.9}, "3 THz": {"by_the_defects": 0.89, "by_their_mass_alone": 0.44, "by_their_bonds_alone": 0.33, "in_the_pure_crystal": 6.6}, "4 THz": {"by_the_defects": 4.0, "by_their_mass_alone": 1.8, "by_their_bonds_alone": 1.0, "in_the_pure_crystal": 6.6}, "6 THz": {"by_the_defects": 140, "by_their_mass_alone": 22, "by_their_bonds_alone": 5.5, "in_the_pure_crystal": 22}, "8 THz": {"by_the_defects": 110, "by_their_mass_alone": 100, "by_their_bonds_alone": 53, "in_the_pure_crystal": 30}, "12 THz": {"by_the_defects": 82, "by_their_mass_alone": 46, "by_their_bonds_alone": 58, "in_the_pure_crystal": 100}}}, "lowest_resonance": {"frequency_THz": 6.5}, "the_guest's_neighbours": [{"to": "4 C", "distance_Å": 1.89, "stretching_constant_eV_per_Å2": 9.3}], "Si's_neighbours_in_the_pure_crystal": [{"to": "4 C", "distance_Å": 1.89, "stretching_constant_eV_per_Å2": 10.0}], "principal_stiffnesses_against_moving_that_atom_alone_eV_per_Å2": {"Fe": [19.5, 19.6, 24.3], "Si in the pure crystal": [25.7, 26.5, 26.5]}}, "HSE06": {"no_result": "So it was tried again with LMAXFOCKAE = 4 and PRECFOCK = Normal. The electrons didn't reach self-consistency in HSE06 by any of the solvers that were tried."}, "PBEsol": {"no_result": "Relaxed in PBEsol, in the small supercell, its highest filled level lies only 0.06 eV below the lowest empty one of that spin. Its vibrations would then mix those levels, which force constants don't describe."}}, "agreement": "Fewer than two methods gave a result, so there's nothing to compare.", "structure": {"host": {"cell_in_Å": {"r²SCAN": {"a": 3.076, "c": 10.071}, "HSE06": {"a": 3.069, "c": 10.048}, "PBEsol": {"a": 3.079, "c": 10.08}}, "sites_in_r²SCAN": [["Si", "2a", 0.0, 0.0, 0.0], ["Si", "2b", 0.3333, 0.6667, 0.25], ["C", "2a", 0.0, 0.0, 0.1874], ["C", "2b", 0.3333, 0.6667, 0.4381]], "starting_structure": "a calculated one from the Alexandria database"}, "the_guest's_place_in_r²SCAN_as_fractions_of_the_cell": [0.337, 0.669, 0.249], "nearby_atoms_in_r²SCAN_in_Å_from_the_guest_with_x_along_a_and_y_in_the_plane_of_a_and_b": [["Fe", 0.0, 0.0, 0.0], ["C", 1.54, 0.89, -0.61], ["C", -0.02, -1.78, -0.63], ["C", -1.55, 0.87, -0.63], ["C", 0.0, 0.0, 1.9], ["Si", -1.54, 2.67, 0.02], ["Si", 1.55, -2.67, 0.02], ["Si", 1.52, 0.87, -2.53], ["Si", -1.54, 0.87, -2.54], ["Si", 3.09, -0.03, 0.03], ["Si", 1.52, 2.68, 0.03], ["Si", -0.01, -1.77, -2.54], ["Si", 0.0, -1.8, 2.52], ["Si", -1.56, 0.9, 2.52], ["Si", 1.56, 0.9, 2.52], ["Si", -3.1, -0.03, 0.03], ["Si", -1.57, -2.67, 0.03]]}, "notes": {"on all the methods": ["These values are for this defect alone, spread at random, with no clusters or precipitates. The higher concentrations may be far more than the crystal can dissolve.", "A charged defect comes with free carriers or with other defects that balance its charge, and their own scattering is left out, as is any heat that carriers conduct. For a shallow dopant, the free carriers can scatter more than the dopant does.", "The charge's pull on the ions is included only within the supercell. In 16 tests in r²SCAN, carrying it on to 11 Å by Coulomb's law typically raised the added resistivity by about 10% (from −4 to +21%), so it's probably a little low here, unless other charges screen that pull. The rates at the lowest frequencies typically rose by half, and at most nearly threefold, while some others fell. In 56 more tests it moved the lowest resonance by over 10% in about a tenth, and at most by a factor of two.", "Scattering by the defect's spin, or by its hopping between equivalent distortions, is left out.", "Spin–orbit coupling is left out.", "In r²SCAN, the added resistivity at 1e20 per cm³ changes by 2.2% without the finest mesh of wavevectors, by relaxation times, and by 2.7% if the second neighbours' own force constants come from the strain alone.", "In the small supercell, one k-point leaves a force of up to 0.47 eV/Å in r²SCAN on the structure that was relaxed with several. So the defect feels its periodic images strongly there, and the other methods' differences from r²SCAN are less sure.", "The pure crystal's own force constants and scattering rates were calculated once beforehand, in 392 core-hours, which the runs below leave out.", "VASP prints its BRMIX warning once in a charged cell's first, rough run, since that starts from neutral atoms' density. That one is harmless."]}, "run_times": ["r²SCAN relaxation in VASP, 5 runs (72 to 256 atoms): 631 to 6,414 s each on 32 vCPUs (AMD EPYC, Intel Xeon).", "r²SCAN relaxation in VASP (72 atoms): 806 s on 16 vCPUs (AMD EPYC).", "r²SCAN force constants in VASP, 3 runs (72 atoms): 1,174 to 4,843 s each on 16 vCPUs (AMD EPYC).", "the change in the force constants, and the supercell's stability, 2 runs: 2 s each on 4 vCPUs (Intel Xeon).", "r²SCAN force constants in VASP, 4 runs (256 atoms): 3,317 to 9,411 s each on 32 vCPUs (AMD EPYC, Intel Xeon).", "the T-matrix, and the Boltzmann equation in phono3py: 405 s on 16 vCPUs (AMD EPYC).", "the scattering's phase shifts, for any resonances: 93 s on 16 vCPUs (AMD EPYC).", "HSE06 relaxation in VASP, 3 runs (72 atoms): 2,056 to 4,094 s each on 16 vCPUs (Intel Xeon).", "HSE06 single point, with the orbitals' phases, in VASP (72 atoms): 2,627 s on 16 vCPUs (Intel Xeon).", "a relaxation in VASP, with no result: 9,004 s on 32 vCPUs (Intel Xeon).", "PBEsol relaxation in VASP (72 atoms): 323 s on 16 vCPUs (Intel Xeon)."]}